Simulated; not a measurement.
{"formula": "Rb2H2Se", "space_group": "C2/c", "property": "electric field gradients and quadrupole couplings", "method": {"name": "r²SCAN+rVV10", "program": "dft", "known_error": "In our tests on 74 crystals, 83 quadrupole couplings of various elements lay typically 10% from the measured ones, and within 25% four times in five, though small ones can be far off."}, "notes": ["The gradients are for atoms at rest. Vzz is the tensor's principal value of largest size. A coupling is the size of eQVzz/h, for the isotope's tabulated quadrupole moment Q (Stone, IAEA, INDC(NDS)-0833, 2021).", "Our tests had no ²H.", "The remaining notes are on the crystal's structure and ground state.", "The gap in r²SCAN+rVV10 is typically 20 to 30% too narrow, by our tests."], "values": {"sites": {"Rb": {"Vzz_1e21_V_per_m2": 1.3, "asymmetry": 0.16, "Vzz_axis": "at 63° to the line to its nearest atom, an H", "isotope": "87Rb", "quadrupole_coupling_size_MHz": 4.2, "highest_NQR_line_MHz": 2.11}, "H": {"Vzz_1e21_V_per_m2": 3.04, "asymmetry": 0.0, "isotope": "2H", "quadrupole_coupling_size_MHz": 0.21, "highest_NQR_line_MHz": 0.158}, "Se": {"Vzz_1e21_V_per_m2": -0.79, "asymmetry": 0.19}}}, "structure": {"cell": {"a": 9.917, "b": 5.6, "c": 9.742, "beta": 111.01}, "sites": [["Rb", "8f", 0.127, 0.2312, 0.1276], ["H", "8f", 0.2223, 0.2972, 0.482], ["Se", "4e", 0, 0.7254, 0.25]], "relaxed_in": "r²SCAN+rVV10", "starting_structure": "a calculated one from the Alexandria database"}, "ground_state": {"method": "r²SCAN+rVV10", "program": "dft", "energy_above_hull_meV_per_atom": 0, "magnetic_order": "none"}, "run_times": {"this_property": ["r²SCAN+rVV10 single point with electric field gradients (10 atoms, 192 k-points): 10 s on 16 vCPUs (Intel Xeon)."]}}